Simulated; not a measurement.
{"formula": "K3CaNi2F9", "space_group": "P-3m1", "property": "magnetic ground state among collinear orders", "method": {"name": "r²SCAN+U (U = 2.4 eV on Ni)", "program": "dft", "known_error": "On oxides and halides with a U in our tests, it told rightly whether a magnet has a net moment or is an antiferromagnet in 158 of 184, missed measured ordered moments by 0.3 μB on average, and gave an order to 10 of 11 that really have none. Its competing phases and elements may have used any of our builds. Put on one zero, their energies agreed within 0.13 meV per atom in nine of ten, but about one magnetic run in fifty ended in another state."}, "notes": ["The moments are spins alone, and a site's is that within a sphere whose radius is about 0.4 of its atom's shortest bond.", "A label such as F2 counts that element's sites, in the structure's order.", "In our tests on five chlorides and bromides, the gap in r²SCAN with a U was up to 1.5 eV too narrow. We have tested no fluoride, whose gap may be several eV too narrow."], "caution": "Some of these results are doubtful; see the notes after them.", "values": {"magnetic_order": "antiferromagnetic", "kind_of_order_is_decided_in_this_method": true, "net_moment_μB_per_formula_unit": 0.0, "site_moments_μB": {"Ni": [1.74, -1.74], "F2": [0.03, -0.03]}, "list_of_orders": [{"order": "the ground state's order (spins opposed in all of the Ni–Ni pairs at 4.07 Å and all at 5.98 Å)", "energy_meV_per_magnetic_atom": -31}, {"order": "spins opposed in all of the Ni–Ni pairs at 4.07 Å and none at 5.98 Å", "energy_meV_per_magnetic_atom": -31}, {"order": "spins opposed in 2/3 of the Ni–Ni pairs at 4.07 Å and 1/3 at 5.98 Å", "energy_meV_per_magnetic_atom": -21}, {"order": "spins opposed in 2/3 of the Ni–Ni pairs at 4.07 Å and 2/3 at 5.98 Å", "energy_meV_per_magnetic_atom": -21}, {"order": "parallel spins", "energy_meV_per_magnetic_atom": 0}]}, "structure": {"cell": {"a": 5.836, "c": 7.224}, "sites": [["K", "1a", 0, 0, 0], ["K", "2d", "1/3", "2/3", 0.3167], ["Ca", "1b", 0, 0, 0.5], ["Ni", "2d", "1/3", "2/3", 0.8423], ["F", "3e", 0.5, 0, 0], ["F", "6i", 0.1741, 0.8259, 0.6817]], "relaxed_in": "r²SCAN+U (U = 2.4 eV on Ni)", "starting_structure": "a calculated one from the Alexandria database"}, "ground_state": {"method": "r²SCAN+U", "program": "dft", "energy_above_hull_meV_per_atom": 18}, "notes_on_the_results": {"notes": ["By their coarse meshes of k-points, the list's energies can be several meV off.", "Spins are opposed in all of the Ni–Ni pairs at 4.07 Å and in none at 5.84 Å. The spins form alternating (001) layers, 2.3 to 4.9 Å apart. The pairs that F bridges at over 140° are Ni–F–Ni at 4.07 Å (180°), all opposed.", "This is the lowest state found from nine collinear starts. The list's distances and energies, per Ni, are from rougher runs with fewer k-points, on the structure relaxed from parallel spins. With the full k-points, and relaxed only where that promised a gain, this state lies 31 meV per Ni below parallel spins. Relaxing this order promised next to no gain, so its structure is the one to which the parallel start relaxed. The list leaves out further states, from −10.8 up."]}}